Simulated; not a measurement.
{"formula": "BaTi8O16", "space_group": "C2/c", "property": "spontaneous polarisation and its reversal", "method": {"name": "the symmetry of the structure as r²SCAN+U (U = 1.4 eV on Ti) relaxed it, within 0.03 Å", "program": "dft", "known_error": "A shallow polar well can be lost in this method, as that of SbSI, a real ferroelectric, was in our tests."}, "notes": ["The remaining notes are on the crystal's structure and ground state.", "r²SCAN+U can choose the wrong magnetic order, or give one to a crystal that really has none.", "A U can give moments to a compound with one d electron that really has none, as it does the metal SrVO₃, and VO₂, whose ions really pair."], "values": {"spontaneous_polarisation_μC_per_cm2": 0}, "structure": {"cell": {"a": 20.043, "b": 5.958, "c": 14.206, "beta": 133.7}, "sites": [["Ba", "4e", 0, 0.1285, 0.25], ["Ti", "8f", 0.0867, 0.3678, 0.0758], ["Ti", "8f", 0.0937, 0.1208, 0.5907], ["Ti", "8f", 0.2311, 0.3754, 0.8902], ["Ti", "8f", 0.2442, 0.1246, 0.3981], ["O", "8f", 0.0234, 0.1273, 0.9493], ["O", "8f", 0.0251, 0.378, 0.4537], ["O", "8f", 0.1421, 0.1386, 0.2143], ["O", "8f", 0.1473, 0.3877, 0.7112], ["O", "8f", 0.1791, 0.3727, 0.4091], ["O", "8f", 0.1801, 0.1222, 0.9072], ["O", "8f", 0.1903, 0.1223, 0.5872], ["O", "8f", 0.1928, 0.371, 0.0934]], "relaxed_in": "r²SCAN+U (U = 1.4 eV on Ti)", "starting_structure": "a calculated one from the Materials Project"}, "ground_state": {"method": "r²SCAN+U", "program": "dft", "energy_above_hull_meV_per_atom": 3, "magnetic_order": "antiferromagnetic"}, "notes_on_the_results": {"notes": ["The polar starting structure relaxes into one that isn't polar, and so has nothing to reverse.", "The remaining notes are on the crystal's structure and ground state.", "The crystal's relaxation began in space group C2 with 50 atoms in the primitive cell, and ended within 0.03 Å of the higher symmetry of space group C2/c."]}}